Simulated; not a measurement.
{"formula": "BaZr4(PO4)6", "space_group": "R-3", "property": "surface energy and band edges", "of": {"face": "(1 0 -1 4)", "termination": "O, with Zr2O2 at 0.18 Å beneath it as cut"}, "method": {"name": "r²SCAN on a slab, with HSE06 for the band edges that are marked so", "program": "dft", "known_error": "In our tests on ten faces, ionisation energies were on average 0.4 eV off in HSE06 and 0.8 in r²SCAN, and up to 1.1 and 1.7 too low (MgO), and seven faces' affinities 0.3 and 0.4 eV off on average, and up to 0.9 and 1.2; the surface energy is untested."}, "notes": ["The band edges are the crystal's own, and leave out the face's states in the gap.", "The cut breaks 7.2 Zr–O (2.05 to 2.13 Å) and 1.8 Ba–O (2.75 Å) bonds per nm², besides 1.8 Ba–O (3.45 Å) contacts, for the two new faces together.", "The slab is bare and stoichiometric. A learned potential (PET-OMat) chose its cut and starting positions, from which r²SCAN relaxed it, with its middle held. A reconstruction may have been missed.", "The remaining notes are on the crystal's structure and ground state.", "The gap in r²SCAN is typically 20 to 30% too narrow, by our tests."], "caution": "Some of these results are doubtful; see the notes after them.", "values": {"surface_energy_J_per_m2": 1.11, "ionisation_energy_eV": 7.59, "electron_affinity_eV": 2.35, "ionisation_energy_hse06_eV": 8.42, "electron_affinity_hse06_eV": 1.99, "gap_at_face_eV": 3.61, "filled_surface_states_above_valence_top_eV": 0.96, "empty_surface_states_below_conduction_bottom_eV": 0.66, "tensile_surface_stress_averaged_over_directions_N_per_m": 0.4, "outer_atoms_move_out_from_slab_middle_A": {"O": 0.08}}, "structure": {"cell": {"a": 8.673, "c": 24.121}, "sites": [["Ba", "3a", 0, 0, 0], ["Zr", "6c", 0, 0, 0.1509], ["Zr", "6c", 0, 0, 0.3522], ["P", "18f", 0.0049, 0.2885, 0.7483], ["O", "18f", -0.0201, 0.1818, 0.8013], ["O", "18f", -0.0047, 0.8129, 0.9073], ["O", "18f", 0.0733, 0.223, 0.7002], ["O", "18f", 0.0573, 0.2194, 0.3989]], "relaxed_in": "r²SCAN", "starting_structure": "a measured one from the Crystallography Open Database", "slab": {"atoms": 175, "thickness_A": 23.5, "surface_cell": {"a": 8.67, "b": 12.84, "gamma": 90.0}}}, "ground_state": {"method": "r²SCAN", "program": "dft", "energy_above_hull_meV_per_atom": 0, "magnetic_order": "none"}, "notes_on_the_results": {"notes": ["The surface stress isn't converged with thickness: a thinner slab gives 0.6 N/m."]}, "run_times": {"this_property": ["The learned potential PET-OMat, first guess at the structure, which DFT may not use (35 atoms): 15 s on 4 vCPUs (AMD EPYC).", "The learned potential PET-OMat, screening and relaxations of candidate slabs, 4 runs: from 3.2 min (at most 128 atoms, 1 face) to 19 min (at most 200 atoms, 6 faces) on 16 vCPUs (AMD EPYC), summing to 42 min.", "r²SCAN relaxation in a fixed cell, 6 runs (4 k-points, cell with vacuum): from 60 s (105 atoms, 13 steps) to 2.2 min (105 atoms, 9 steps) on 16 vCPUs, summing to 7.9 min.", "r²SCAN single point, 14 runs: from 6 s (70 atoms, 4 k-points, cell with vacuum) to 26 min (105 atoms, 42 k-points, cell with vacuum) on 16 vCPUs, summing to 53 min.", "r²SCAN single point, 3 runs (35 atoms): from 22 s (3×3×3 k-mesh) to 65 s (36 k-points) on 4 vCPUs (Intel Xeon), summing to 2.5 min.", "r²SCAN single point with band energies, 3 runs (cell with vacuum): from 66 s (105 atoms, 9 k-points, bands at 17 k-points) to 5.6 min (175 atoms, 6 k-points, bands at 17 k-points) on 16 vCPUs, summing to 7.9 min.", "r²SCAN single point with band energies (35 atoms, 16 k-points, bands at 1 k-point): 22 s on 4 vCPUs (Intel Xeon).", "HSE06 single point with band energies (35 atoms, 16 k-points, bands at 2 k-points): 46 s on 16 vCPUs (AMD EPYC).", "HSE06 single point, 3 runs (cell with vacuum): from 29 s to 73 s (both of those: 70 atoms, 4 k-points) on 16 vCPUs (AMD EPYC), summing to 2.8 min.", "Together these used 31 vCPU-hours.", "These runs were for 5 cuts of its faces together."]}}